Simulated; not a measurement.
{"formula": "MgTi5Co4", "space_group": "P4/mmm", "property": "altermagnetism and spin splitting", "method": {"name": "r²SCAN", "program": "dft", "known_error": "Its classing of a given order agreed with a second analysis for all 137 antiferromagnets in our tests, so it is as sure as the calculated order and structure."}, "notes": ["The remaining notes are on the crystal's structure and ground state.", "r²SCAN puts the magnetic metals Cr, Fe and Co too low in energy beside many of their compounds, so one that has been made can seem unstable, most of all where that element is among its competing phases.", "r²SCAN can give a metal moments that are too large, or that the real one lacks, and can choose the wrong order."], "caution": "The crystal's structure or ground state is in some doubt; see the notes after the results.", "structure": {"cell": {"a": 2.98, "c": 16.439}, "sites": [["Mg", "1a", 0, 0, 0], ["Ti", "1d", 0.5, 0.5, 0.5], ["Ti", "2h", 0.5, 0.5, 0.1358], ["Ti", "2h", 0.5, 0.5, 0.318], ["Co", "2g", 0, 0, 0.2291], ["Co", "2g", 0, 0, 0.4092]], "relaxed_in": "r²SCAN", "starting_structure": "a calculated one from the Alexandria database"}, "values": {"is_altermagnet": false, "largest_spin_moment_within_a_sphere_μB": 1.41}, "ground_state": {"method": "r²SCAN", "program": "dft", "energy_above_hull_meV_per_atom": 56, "magnetic_order": "antiferromagnetic", "kind_of_order_is_decided_in_this_method": false}, "notes_on_the_results": {"notes": ["In the calculated order, spins are parallel out to 7.30 Å, and opposed in all of the Co1–Co1 pairs at 7.53 Å and in all at 8.10 Å. An element's sites are numbered as they come in the structure. The real crystal's pattern can be another.", "It isn't an altermagnet, since a translation takes one spin's atoms to the other's, which makes the two spins' bands the same at every k-point. None of the orders that were searched is one.", "The remaining notes are on the crystal's structure and ground state.", "The magnetic order is undecided, since the lowest states are too close to rank with confidence."]}}